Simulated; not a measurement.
{"formula": "Mg5CuZn", "space_group": "P4/mmm", "property": "Bader charges", "method": {"name": "r²SCAN, with Bader's analysis of the density", "program": "our DFT code", "known_error": "In our tests on over 100 crystals, our DFT code's and VASP's mean charges of an element differed by 0.01 e in the median, and by about 0.3 e at most, in perchlorates, where our DFT code's match a calculation with all the electrons."}, "notes": ["Sites are numbered by element in the order of the structure's list, and are given only where an element's atoms differ by 0.05 e or more.", "A Bader charge is not an oxidation state: in a salt it's usually smaller, and in an alloy it also counts how the atoms share the space.", "Our own script averages the atoms' charges, and gives any maximum of the density on a bond between two like atoms of a non-metal or metalloid to those atoms.", "Electrons between the atoms, as in an electride, count as an atom's unless the density has a maximum there."], "values": {"mean_charges_e": {"Mg": 1.36, "Cu": -4.0, "Zn": -2.81}, "charges_of_unlike_sites_e": {"Mg1": 1.27, "Mg2": 1.38}, "mean_basin_volumes_Å3": {"Mg": 8.5, "Cu": 51.0, "Zn": 44.1}}, "structure": {"cell": {"a": 4.494, "c": 6.821}, "sites": [["Mg", "1a", 0, 0, 0], ["Mg", "4i", 0, 0.5, 0.2844], ["Cu", "1b", 0, 0, 0.5], ["Zn", "1c", 0.5, 0.5, 0]], "relaxed_in": "r²SCAN", "starting_structure": "a calculated one from the Alexandria database"}, "ground_state": {"method": "r²SCAN", "program": "our DFT code", "energy_above_hull_meV_per_atom": 85, "magnetic_order": "none"}, "run_times": {"this_property": ["Our DFT code, r²SCAN single point with Bader charges (7 atoms, 640 k-points): 17 s on 4 vCPUs (AMD EPYC)."]}}